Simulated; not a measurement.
{"formula": "Tm9Fe10Ge10", "space_group": "Immm", "property": "Bader charges", "method": {"name": "r²SCAN, with Bader's analysis of the density", "program": "our DFT code", "known_error": "In our tests on ten compounds of lanthanides with 4f in the core, our DFT code's charge on the lanthanide was 0.03 to 0.08 e higher than VASP's, and no other element's differed by more."}, "notes": ["Sites are numbered by element in the order of the structure's list, and are given only where an element's atoms differ by 0.05 e or more.", "A Bader charge is not an oxidation state: in a salt it's usually smaller, and in an alloy it also counts how the atoms share the space.", "Our own script averages the atoms' charges, and gives any maximum of the density on a bond between two like atoms of a non-metal or metalloid to those atoms.", "Electrons between the atoms, as in an electride, count as an atom's unless the density has a maximum there.", "The remaining notes are on the crystal's structure and ground state.", "Tm is calculated as trivalent, with its 4f electrons held in the core, so their moment and levels are left out. Its PAW file is pslibrary's, regenerated with an added f projector that was set by agreement with VASP.", "r²SCAN puts the magnetic metals Cr, Fe and Co too low in energy beside many of their compounds, so one that has been made can seem unstable, most of all where that element is among its competing phases.", "r²SCAN can give a metal moments that are too large, or that the real one lacks, and can choose the wrong order."], "values": {"mean_charges_e": {"Tm": 1.5, "Fe": -0.07, "Ge": -1.27}, "charges_of_unlike_sites_e": {"Tm1": 1.56, "Tm2": 1.48, "Tm3": 1.49, "Tm4": 1.49, "Fe1": -0.19, "Fe2": -0.05, "Ge1": -1.54, "Ge2": -1.12, "Ge3": -1.24, "Ge4": -1.23}, "mean_basin_volumes_Å3": {"Tm": 15.6, "Fe": 14.2, "Ge": 22.2}}, "structure": {"cell": {"a": 5.426, "b": 13.271, "c": 14}, "sites": [["Tm", "2a", 0, 0, 0], ["Tm", "4g", 0, 0.2849, 0], ["Tm", "4j", 0.5, 0, 0.306], ["Tm", "8l", 0, 0.1464, 0.3662], ["Fe", "4j", 0.5, 0, 0.0916], ["Fe", "16o", 0.2451, 0.3576, 0.3451], ["Ge", "4f", 0.2478, 0.5, 0], ["Ge", "4h", 0, 0.3255, 0.5], ["Ge", "4i", 0, 0, 0.2146], ["Ge", "8l", 0, 0.2905, 0.2024]], "relaxed_in": "r²SCAN", "starting_structure": "a calculated one from the Materials Project"}, "ground_state": {"method": "r²SCAN", "program": "our DFT code", "energy_above_hull_meV_per_atom": 38, "magnetic_order_without_4f_moments": "antiferromagnetic"}, "run_times": {"this_property": ["Our DFT code, r²SCAN single point with Bader charges (58 atoms, 90 k-points, spin-polarised): 11 min on 16 vCPUs (AMD EPYC)."]}}